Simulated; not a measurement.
{"formula": "PrAs", "space_group": "Fm-3m", "property": "relaxed structure and ground state", "method": {"name": "PBE", "program": "VASP 6.6.1", "in_general": "The crystal is relaxed with density functional theory in VASP, a plane-wave PAW code, using PBE, a GGA functional, with spin. DFT starts from a learned potential's guess (PET-MAD or PET-OMat) where that lies near the starting structure, and from the starting structure too where the guess goes far. A few collinear magnetic orders are tried wherever a moment survives, and the relaxation keeps the starting symmetry unless such an order lowers it. All this is at 0 K, for perfectly ordered crystals, without zero-point energy, spin–orbit coupling, a Hubbard U or long-range dispersion forces. VASP gives the energies, forces and stresses, and our own optimiser moves the atoms and the cell, with the stress corrected for the finite cutoff.", "caveats": ["Holding 4f in the core can leave false steps in formation energy against La and Lu, which keep it in the valence. We haven't measured them in PBE. A frozen 4f shell overstates the lanthanides' contraction. In our r²SCAN tests against measured cells, insulators' volumes were typically 2% too large with Pr or Nd and 1 to 2% too small with Dy to Tm, against 0.5% too large with Y, La or Lu.", "Our PAW files hold the 4f electrons of Pr in the core, as those of a trivalent ion, so its 4f moments and levels are left out unless a method treats that shell by name."]}, "notes": ["Pr is calculated as trivalent, with its 4f electrons held in the core, so their moment and levels are left out.", "Holding 4f in the core can leave false steps in formation energy against La and Lu, which keep it in the valence. We haven't measured them in PBE. A frozen 4f shell overstates the lanthanides' contraction. In our r²SCAN tests against measured cells, insulators' volumes were typically 2% too large with Pr or Nd and 1 to 2% too small with Dy to Tm, against 0.5% too large with Y, La or Lu."], "values": {"volume_Å3_per_atom": 28.18, "density_g_per_cm3": 6.36, "formation_energy_eV_per_atom": -1.51, "band_gap_eV": 0.0, "magnetic_order_without_4f_moments": "none"}, "structure": {"cell": {"a": 6.086}, "sites": [["Pr", "4a", 0, 0, 0], ["As", "4b", 0.5, 0.5, 0.5]], "relaxed_in": "PBE", "starting_structure": "a measured one from the Crystallography Open Database", "before_relaxation": {"space_group": "Fm-3m", "cell": {"a": 5.997}, "sites": [["Pr", "4a", 0, 0, 0], ["As", "4b", 0.5, 0.5, 0.5]]}}, "measured": ["Measured at an unlisted temperature: a = 5.997 Å (Wyckoff, Crystal Structures, volume 1, 1963; COD 9008698). The relaxed volume is 4.5% larger."], "notes_on_the_results": {"notes": ["Relaxed PrAs: space group Fm-3m, 2 atoms in the primitive cell, 28.18 Å³ per atom, 6.36 g/cm³", "Neighbours: Pr has 6 As at 3.04 Å [PrAs₆ octahedron]. As has 6 Pr at 3.04 Å.", "Formation energy: −1.510 eV per atom, from double hcp Pr (space group P6_3/mmc) and grey As (space group R-3m).", "Magnetism: no moments. No lower state came from starting with parallel spins. Pr's 4f moment is left out, since its 4f electrons are held in the core.", "Band gap (PBE): none, so it is a metal. Its electrons could fill whole bands, but these overlap the next by at least 0.75 eV. The density of states at the Fermi level, averaged over about 0.1 eV, is 0.12 per eV per atom."]}, "run_times": {"this_calculation": ["VASP, PBE single point, 3 runs (2 atoms, light settings): from 4 s (9×9×9 k-mesh) to 11 s (9×9×9 k-mesh, spin-polarised) on 16 vCPUs (AMD EPYC), summing to 22 s.", "The learned potential PET-OMat, finite-difference Hessian to precondition DFT's relaxation, 2 runs (2 atoms): 10 to 13 s each on 4 vCPUs (AMD EPYC).", "VASP, PBE relaxation, 2 runs (2 atoms, 2 steps): 15 s (1,024 k-points) and 17 s (2,000 k-points) on 16 vCPUs (AMD EPYC).", "VASP, PBE single point with band energies (2 atoms, 9×9×9 k-mesh, bands at 72 k-points): 11 s on 16 vCPUs (AMD EPYC).", "Together these used 19 vCPU-minutes."]}}